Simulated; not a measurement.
{"formula": "Y6MoO12", "space_group": "R-3", "property": "point defect", "of": {"defect": "Mg on Y's site"}, "method": {"name": "HSE06 supercell at one k-point, with the atoms relaxed from where r²SCAN left them after a search in PBEsol, and corrected for its size, with r²SCAN's changes of energy in a larger supercell of 152 atoms", "program": "VASP 6.6.1, with our DFT code for the band gap and the permittivities, and pydefect 0.10.1 for the correction", "known_error": "Only two deep acceptors' levels were checked, which were 0.06 and 0.13 eV deeper than measured; those tests had no larger supercell and no relaxation in the hybrid."}, "notes": ["Charges from +1 to −1 were calculated, in a supercell of 76 atoms whose images lie 9.8 Å apart. There, at one mean-value k-point, away from Γ, VASP relaxed 22 defect structures with PBEsol, and then, with r²SCAN, the best at each charge that the defect held. A relaxation stops, often at its first step in the second functional, once it is predicted to gain under 4 meV more in the first or 8 meV in the second, and that gain is counted. One that runs out of steps may have up to 50 meV left. The size correction (after Kumagai and Oba) uses a static permittivity of 18 to 32 by axis.", "This Mg has no valence electron left to give once the defect's charge is −1, so at +1 the further holes are on the host's atoms. Only the nearest neighbours are listed, so longer bonds may be left out.", "In such a compound of Mo, HSE06's gap may be too wide as well as too narrow, and the levels' depths err with it.", "The remaining notes are on the crystal's structure and ground state.", "The gap in r²SCAN is typically 20 to 30% too narrow, by our tests."], "values": {"host_band_gap_eV": 3.85, "stable_charges": [1, -1], "transition_levels": [{"charges": "+1/-1", "above_valence_band_eV": 1.33, "below_conduction_band_eV": 2.53}]}, "structure": {"cell": {"a": 9.75, "c": 9.326}, "sites": [["Y", "18f", 0.0424, 0.2551, 0.6439], ["Mo", "3a", 0, 0, 0], ["O", "18f", 0.032, 0.2235, 0.4003], ["O", "18f", 0.038, 0.1828, 0.8879]], "relaxed_in": "r²SCAN", "starting_structure": "a calculated one from the Materials Cloud three-dimensional crystals database, as copied in the data set Massive Atomic Diversity"}, "ground_state": {"method": "r²SCAN", "program": "our DFT code", "energy_above_hull_meV_per_atom": 0, "magnetic_order": "none"}, "notes_on_the_results": {"notes": ["VASP then relaxed the perfect cell and four of the defect's structures in HSE06, on the same lattice. The perfect cell's atoms moved by up to 0.02 Å, which gained 0.09 eV, and the defect's structures were given the same moves beforehand. The valence-band top is the perfect cell's highest level, moved by r²SCAN's step from its k-point to the true top. The gap of 3.85 eV is HSE06's by our DFT code on r²SCAN's structure, plus the 0.21 eV by which relaxing widened it at the cell's k-point.", "With r²SCAN, VASP also relaxed the states that are stable or nearly so in a larger supercell, of 152 atoms whose images lie 12.9 Å apart, and corrected them likewise. That changed their energies by −0.08 eV at +1, +0.06 eV at 0 and −0.04 eV at −1. HSE06 wasn't run in that cell, and its energies at those charges are given the same changes.", "As the Fermi level rises through the gap, the defect's charge goes from +1 to −1. (+1/−1) lies 1.33 eV above the valence-band top and 2.53 eV below the conduction-band bottom. It takes more than one electron at once (negative U), and there the charge 0 lies 0.54 eV higher.", "Counting from the valence-band top, the study from r²SCAN's energies, in HSE06's gap of 3.64 eV on r²SCAN's structure, has (+1/−1) at 1.16 eV.", "At a charge of −1, it has 5 O at 2.01 to 2.30 Å, where Y had 6 O at 2.18 to 2.42 Å (of which 1 O is now 3.04 Å away), and lies 0.4 Å off the site. At a charge of +1, it has 5 O at 1.94 to 2.41 Å, where Y had 6 O at 2.18 to 2.42 Å (of which 1 O is now 3.17 Å away), and lies 0.6 Å off the site, and one O atom has moved 1.0 Å towards the defect's site, and two O have formed a bond of 1.50 Å.", "The defect's own relaxation in HSE06 gained 0.06 eV at +1, 0.03 eV at 0 and 0.02 eV at −1."]}, "run_times": {"this_property": ["Our DFT code, r²SCAN single point (19 atoms, 54 k-points): 7 s on 4 vCPUs (Intel Xeon 6975P-C).", "Our DFT code, HSE06 single point with band energies (19 atoms, 54 k-points, bands at 5 k-points): 1.8 min on 16 vCPUs (AMD EPYC).", "Our DFT code, r²SCAN single point with band energies (19 atoms, 100 k-points, bands at 4 k-points): 10 s on 4 vCPUs (Intel Xeon Platinum 8488C).", "Our DFT code, r²SCAN DFPT Γ-point phonons, permittivity and Born charges with their ground state (19 atoms, 81 k-points, further k-points of its own for the field's response): 40 s on 16 vCPUs (AMD EPYC).", "pydefect, finite-size charge corrections, 35 runs: 2 to 4 s each on 4 vCPUs, summing to 87 s.", "Its runs, timed or not, include those on the perfect crystal, and the semilocal search for the defect's structures."]}}